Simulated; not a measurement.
{"series": "Binding of L, with a charge of −2, to give In(III) with 1 × L, at a net charge of +1", "what_changes": "the ligand L", "about": "These values are gathered from the members' own records, and the series may have further members that aren't given here. A pair of members is compared in the methods that have both. The methods disagree on it if two put it in opposite orders, each by more than any stated margin, and it's otherwise too close to tell if one is within that margin. Signs are counted likewise. A percentage is null where the mean size is within the margin. Agreement between methods doesn't show that they're right.", "quantities": [{"quantity": "log₁₀ K of binding, with 12 outer waters", "methods_and_checks": ["Single points in def2-TZVPD and SMD water, with any CCSD(T) in a local approximation (DLPNO) and near its basis limit, on B3LYP-D4's structures and vibrations of the lowest forms that a learned potential proposed, at 25 °C. Any CCSD(T) has ωB97M-V's outer waters. All methods share their arrangements, which scatter by about 6 kJ/mol a solute, so small differences between members may be chance. Against 553 binding constants that were measured, or follow from measured constants, ωB97M-V's values with 12 outer waters were 2.5 powers of ten off on average (50% of their mean size), with a mean error of +1.8. The other methods' average misses were: PBE0-D3(BJ) 3.3, r²SCAN-D4 2.9, CCSD(T) 2.5 (on 131). Between like-charged cases that differ only in the ion or the ligand, the 2741 changes were off by 67% of their measured mean size, and 92% of the 1754 of a power of ten or more had the right sign. Within one oxidation state, the 2708 changes were off by 67% of their measured mean size, and 92% of the 1736 of a power of ten or more had the right sign. The check of ωB97M-V, whose marks were 2 powers of ten, 50% and 85%, was missed."], "members": [{"member": "1-hydroxyethane-1,1-diphosphonate, as C₂H₆O₇P₂²⁻", "note": "[In(H₂O)₆]³⁺ + C₂H₆O₇P₂²⁻ ⇌ [In(C₂H₆O₇P₂)(H₂O)₄]⁺ + 2 H₂O.", "ωB97M-V": 10.3, "PBE0-D3(BJ)": 11.8, "r²SCAN-D4": 10.5}, {"member": "L-aspartate, as C₄H₅NO₄²⁻", "note": "[In(H₂O)₆]³⁺ + C₄H₅NO₄²⁻ ⇌ [In(C₄H₅NO₄)(H₂O)₃]⁺ + 3 H₂O.", "ωB97M-V": 12.6, "PBE0-D3(BJ)": 15.0, "r²SCAN-D4": 13.1, "CCSD(T)": 15.5}, {"member": "L-cysteinate, as C₃H₅NO₂S²⁻", "note": "[In(H₂O)₆]³⁺ + C₃H₅NO₂S²⁻ ⇌ [In(C₃H₅NO₂S)(H₂O)₄]⁺ + 2 H₂O.", "ωB97M-V": 19.1, "PBE0-D3(BJ)": 20.4, "r²SCAN-D4": 18.9, "CCSD(T)": 20.6}, {"member": "L-glutamate, as C₅H₇NO₄²⁻", "note": "[In(H₂O)₆]³⁺ + C₅H₇NO₄²⁻ ⇌ [In(C₅H₇NO₄)(H₂O)₃]⁺ + 3 H₂O.", "ωB97M-V": 13.5, "PBE0-D3(BJ)": 15.4, "r²SCAN-D4": 13.6, "CCSD(T)": 16.4}, {"member": "L-malate, as C₄H₄O₅²⁻", "note": "[In(H₂O)₆]³⁺ + C₄H₄O₅²⁻ ⇌ [In(C₄H₄O₅)(H₂O)₃]⁺ + 3 H₂O.", "ωB97M-V": 8.9, "PBE0-D3(BJ)": 10.2, "r²SCAN-D4": 9.5, "CCSD(T)": 11.7}, {"member": "L-tartrate, as C₄H₄O₆²⁻", "note": "[In(H₂O)₆]³⁺ + C₄H₄O₆²⁻ ⇌ [In(C₄H₄O₆)(H₂O)₄]⁺ + 2 H₂O.", "ωB97M-V": 3.8, "PBE0-D3(BJ)": 5.2, "r²SCAN-D4": 4.9}, {"member": "carbonate, as CO₃²⁻", "note": "[In(H₂O)₆]³⁺ + CO₃²⁻ ⇌ [In(HCO₃)(OH)(H₂O)₄]⁺ + H₂O.", "ωB97M-V": 12.1, "PBE0-D3(BJ)": 12.9, "r²SCAN-D4": 12.6, "CCSD(T)": 14.5}, {"member": "catecholate, as C₆H₄O₂²⁻", "note": "[In(H₂O)₆]³⁺ + C₆H₄O₂²⁻ ⇌ [In(C₆H₄O₂)(H₂O)₄]⁺ + 2 H₂O.", "ωB97M-V": 20.8, "PBE0-D3(BJ)": 20.3, "r²SCAN-D4": 18.9, "CCSD(T)": 22.3}, {"member": "dipicolinate, as C₇H₃NO₄²⁻", "note": "[In(H₂O)₆]³⁺ + C₇H₃NO₄²⁻ ⇌ [In(C₇H₃NO₄)(H₂O)₄]⁺ + 2 H₂O. Its record lists a doubt.", "ωB97M-V": 16.3, "PBE0-D3(BJ)": 16.2, "r²SCAN-D4": 17.1}, {"member": "iminodiacetate, as C₄H₅NO₄²⁻", "note": "[In(H₂O)₆]³⁺ + C₄H₅NO₄²⁻ ⇌ [In(C₄H₅NO₄)(H₂O)₄]⁺ + 2 H₂O. Its record lists a doubt.", "ωB97M-V": 17.2, "PBE0-D3(BJ)": 17.1, "r²SCAN-D4": 17.8, "CCSD(T)": 19.5}, {"member": "maleate, as C₄H₂O₄²⁻", "note": "[In(H₂O)₆]³⁺ + C₄H₂O₄²⁻ ⇌ [In(C₄H₃O₄)(OH)(H₂O)₄]⁺ + H₂O.", "ωB97M-V": 5.8, "PBE0-D3(BJ)": 5.8, "r²SCAN-D4": 6.0, "CCSD(T)": 7.1}, {"member": "malonate, as C₃H₂O₄²⁻", "note": "[In(H₂O)₆]³⁺ + C₃H₂O₄²⁻ ⇌ [In(C₃H₂O₄)(H₂O)₄]⁺ + 2 H₂O.", "ωB97M-V": 8.6, "PBE0-D3(BJ)": 9.9, "r²SCAN-D4": 9.2, "CCSD(T)": 11.3}, {"member": "oxalate, as C₂O₄²⁻", "note": "[In(H₂O)₆]³⁺ + C₂O₄²⁻ ⇌ [In(C₂O₄)(H₂O)₄]⁺ + 2 H₂O.", "ωB97M-V": 10.5, "PBE0-D3(BJ)": 11.8, "r²SCAN-D4": 11.1, "CCSD(T)": 13.5}, {"member": "phosphate, as HPO₄²⁻", "note": "[In(H₂O)₆]³⁺ + HPO₄²⁻ ⇌ [In(HPO₄)(H₂O)₅]⁺ + H₂O.", "ωB97M-V": 6.9, "PBE0-D3(BJ)": 8.1, "r²SCAN-D4": 7.3, "CCSD(T)": 8.2}, {"member": "phthalate, as C₈H₄O₄²⁻", "note": "[In(H₂O)₆]³⁺ + C₈H₄O₄²⁻ ⇌ [In(C₈H₅O₄)(OH)(H₂O)₄]⁺ + H₂O.", "ωB97M-V": 6.3, "PBE0-D3(BJ)": 7.4, "r²SCAN-D4": 7.1}, {"member": "pyrophosphate, as H₂P₂O₇²⁻", "note": "[In(H₂O)₆]³⁺ + H₂P₂O₇²⁻ ⇌ [In(H₂P₂O₇)(H₂O)₅]⁺ + H₂O.", "ωB97M-V": 5.3, "PBE0-D3(BJ)": 5.6, "r²SCAN-D4": 4.7}, {"member": "salicylate, as C₇H₄O₃²⁻", "note": "[In(H₂O)₆]³⁺ + C₇H₄O₃²⁻ ⇌ [In(C₇H₅O₃)(OH)(H₂O)₄]⁺ + H₂O.", "ωB97M-V": 14.9, "PBE0-D3(BJ)": 15.6, "r²SCAN-D4": 15.4}, {"member": "succinate, as C₄H₄O₄²⁻", "note": "[In(H₂O)₆]³⁺ + C₄H₄O₄²⁻ ⇌ [In(C₄H₄O₄)(H₂O)₅]⁺ + H₂O.", "ωB97M-V": 8.3, "PBE0-D3(BJ)": 10.1, "r²SCAN-D4": 9.0}, {"member": "sulfate, as SO₄²⁻", "note": "[In(H₂O)₆]³⁺ + SO₄²⁻ ⇌ [In(SO₄)(H₂O)₅]⁺ + H₂O.", "ωB97M-V": 6.6, "PBE0-D3(BJ)": 7.9, "r²SCAN-D4": 7.6, "CCSD(T)": 8.3}, {"member": "sulfite, as SO₃²⁻", "note": "[In(H₂O)₆]³⁺ + SO₃²⁻ ⇌ [In(SO₃)(H₂O)₅]⁺ + H₂O.", "ωB97M-V": 8.7, "PBE0-D3(BJ)": 7.7, "r²SCAN-D4": 8.6, "CCSD(T)": 9.7}, {"member": "thioglycolate, as C₂H₂O₂S²⁻", "note": "[In(H₂O)₆]³⁺ + C₂H₂O₂S²⁻ ⇌ [In(C₂H₂O₂S)(H₂O)₄]⁺ + 2 H₂O.", "ωB97M-V": 16.6, "PBE0-D3(BJ)": 18.1, "r²SCAN-D4": 16.5, "CCSD(T)": 19.0}, {"member": "thiosulfate, as S₂O₃²⁻", "note": "[In(H₂O)₆]³⁺ + S₂O₃²⁻ ⇌ [In(S₂O₃)(H₂O)₅]⁺ + H₂O. Its record lists a doubt.", "ωB97M-V": 4.1, "PBE0-D3(BJ)": 6.0, "r²SCAN-D4": 5.4, "CCSD(T)": 5.9}], "agreement": {"margin": 0.5, "all methods": {"on_each_member's_sign": {"agree": 22, "disagree": 0}, "on_each_pair's_order": {"agree": 206, "disagree": 3, "too_close_to_tell": 22}}, "PBE0-D3(BJ) against ωB97M-V": {"on_each_member's_sign": {"agree": 22, "disagree": 0}, "on_each_pair's_order": {"agree": 207, "disagree": 1, "too_close_to_tell": 23}, "mean_difference": 0.968, "mean_absolute_difference_as_percent_of_the_mean_size": 10.4, "mean_absolute_difference_in_changes_between_members_as_percent_of_their_mean_size": 16.6}, "r²SCAN-D4 against ωB97M-V": {"on_each_member's_sign": {"agree": 22, "disagree": 0}, "on_each_pair's_order": {"agree": 212, "disagree": 1, "too_close_to_tell": 18}, "mean_difference": 0.345, "mean_absolute_difference_as_percent_of_the_mean_size": 5.6, "mean_absolute_difference_in_changes_between_members_as_percent_of_their_mean_size": 11.9}, "CCSD(T) against ωB97M-V": {"on_each_member's_sign": {"agree": 15, "disagree": 0}, "on_each_pair's_order": {"agree": 99, "disagree": 0, "too_close_to_tell": 6}, "mean_difference": 2.1, "mean_absolute_difference_as_percent_of_the_mean_size": 18.3, "mean_absolute_difference_in_changes_between_members_as_percent_of_their_mean_size": 13.5}}}, {"quantity": "log₁₀ K of binding, with no outer waters", "methods_and_checks": ["Single points in def2-TZVPD and SMD water, with any CCSD(T) in a local approximation (DLPNO) and near its basis limit, on B3LYP-D4's structures and vibrations of the lowest forms that a learned potential proposed, at 25 °C. Each species' form was chosen by ωB97M-V, allowing for outer waters, and so needn't be its lowest without them, or in another method. Against 553 binding constants that were measured, or follow from measured constants, ωB97M-V's values with no outer waters were 9.3 powers of ten off on average (185% of their mean size), with a mean error of +9.3. The other methods' average misses were: PBE0-D3(BJ) 10.0, r²SCAN-D4 10.1, LC-ωPBE-D3(BJ) 10.4, CCSD(T) 9.1 (on 188). Between like-charged cases that differ only in the ion or the ligand, the 2741 changes were off by 121% of their measured mean size, and 93% of the 1754 of a power of ten or more had the right sign. Within one oxidation state, the 2708 changes were off by 120% of their measured mean size, and 93% of the 1736 of a power of ten or more had the right sign. The check of ωB97M-V, whose marks were 2 powers of ten, 50% and 85%, was missed."], "members": [{"member": "1-hydroxyethane-1,1-diphosphonate, as C₂H₆O₇P₂²⁻", "note": "[In(H₂O)₆]³⁺ + C₂H₆O₇P₂²⁻ ⇌ [In(C₂H₆O₇P₂)(H₂O)₄]⁺ + 2 H₂O.", "ωB97M-V": 21.4, "PBE0-D3(BJ)": 22.7, "r²SCAN-D4": 21.9, "LC-ωPBE-D3(BJ)": 22.3}, {"member": "L-aspartate, as C₄H₅NO₄²⁻", "note": "[In(H₂O)₆]³⁺ + C₄H₅NO₄²⁻ ⇌ [In(C₄H₅NO₄)(H₂O)₃]⁺ + 3 H₂O.", "ωB97M-V": 28.3, "PBE0-D3(BJ)": 29.3, "r²SCAN-D4": 28.4, "LC-ωPBE-D3(BJ)": 30.0, "CCSD(T)": 31.2}, {"member": "L-cysteinate, as C₃H₅NO₂S²⁻", "note": "[In(H₂O)₆]³⁺ + C₃H₅NO₂S²⁻ ⇌ [In(C₃H₅NO₂S)(H₂O)₄]⁺ + 2 H₂O.", "ωB97M-V": 37.9, "PBE0-D3(BJ)": 40.7, "r²SCAN-D4": 39.3, "LC-ωPBE-D3(BJ)": 40.3, "CCSD(T)": 39.4}, {"member": "L-glutamate, as C₅H₇NO₄²⁻", "note": "[In(H₂O)₆]³⁺ + C₅H₇NO₄²⁻ ⇌ [In(C₅H₇NO₄)(H₂O)₃]⁺ + 3 H₂O.", "ωB97M-V": 29.0, "PBE0-D3(BJ)": 30.3, "r²SCAN-D4": 29.0, "LC-ωPBE-D3(BJ)": 30.8, "CCSD(T)": 31.9}, {"member": "L-malate, as C₄H₄O₅²⁻", "note": "[In(H₂O)₆]³⁺ + C₄H₄O₅²⁻ ⇌ [In(C₄H₄O₅)(H₂O)₃]⁺ + 3 H₂O.", "ωB97M-V": 19.6, "PBE0-D3(BJ)": 19.6, "r²SCAN-D4": 19.3, "LC-ωPBE-D3(BJ)": 20.4, "CCSD(T)": 22.4}, {"member": "L-tartrate, as C₄H₄O₆²⁻", "note": "[In(H₂O)₆]³⁺ + C₄H₄O₆²⁻ ⇌ [In(C₄H₄O₆)(H₂O)₄]⁺ + 2 H₂O.", "ωB97M-V": 14.6, "PBE0-D3(BJ)": 15.6, "r²SCAN-D4": 15.4, "LC-ωPBE-D3(BJ)": 15.3}, {"member": "carbonate, as CO₃²⁻", "note": "[In(H₂O)₆]³⁺ + CO₃²⁻ ⇌ [In(HCO₃)(OH)(H₂O)₄]⁺ + H₂O.", "ωB97M-V": 27.3, "PBE0-D3(BJ)": 28.1, "r²SCAN-D4": 29.1, "LC-ωPBE-D3(BJ)": 26.7, "CCSD(T)": 29.7}, {"member": "catecholate, as C₆H₄O₂²⁻", "note": "[In(H₂O)₆]³⁺ + C₆H₄O₂²⁻ ⇌ [In(C₆H₄O₂)(H₂O)₄]⁺ + 2 H₂O.", "ωB97M-V": 38.8, "PBE0-D3(BJ)": 38.5, "r²SCAN-D4": 38.2, "LC-ωPBE-D3(BJ)": 39.2, "CCSD(T)": 40.3}, {"member": "dipicolinate, as C₇H₃NO₄²⁻", "note": "[In(H₂O)₆]³⁺ + C₇H₃NO₄²⁻ ⇌ [In(C₇H₃NO₄)(H₂O)₄]⁺ + 2 H₂O. Its record lists a doubt.", "ωB97M-V": 28.3, "PBE0-D3(BJ)": 28.3, "r²SCAN-D4": 29.1, "LC-ωPBE-D3(BJ)": 28.6}, {"member": "iminodiacetate, as C₄H₅NO₄²⁻", "note": "[In(H₂O)₆]³⁺ + C₄H₅NO₄²⁻ ⇌ [In(C₄H₅NO₄)(H₂O)₄]⁺ + 2 H₂O. Its record lists a doubt.", "ωB97M-V": 28.6, "PBE0-D3(BJ)": 28.5, "r²SCAN-D4": 29.1, "LC-ωPBE-D3(BJ)": 28.8, "CCSD(T)": 30.9}, {"member": "maleate, as C₄H₂O₄²⁻", "note": "[In(H₂O)₆]³⁺ + C₄H₂O₄²⁻ ⇌ [In(C₄H₃O₄)(OH)(H₂O)₄]⁺ + H₂O.", "ωB97M-V": 17.0, "PBE0-D3(BJ)": 17.4, "r²SCAN-D4": 18.3, "LC-ωPBE-D3(BJ)": 16.0, "CCSD(T)": 18.3}, {"member": "malonate, as C₃H₂O₄²⁻", "note": "[In(H₂O)₆]³⁺ + C₃H₂O₄²⁻ ⇌ [In(C₃H₂O₄)(H₂O)₄]⁺ + 2 H₂O.", "ωB97M-V": 20.6, "PBE0-D3(BJ)": 21.0, "r²SCAN-D4": 21.1, "LC-ωPBE-D3(BJ)": 21.0, "CCSD(T)": 23.4}, {"member": "oxalate, as C₂O₄²⁻", "note": "[In(H₂O)₆]³⁺ + C₂O₄²⁻ ⇌ [In(C₂O₄)(H₂O)₄]⁺ + 2 H₂O.", "ωB97M-V": 20.5, "PBE0-D3(BJ)": 20.3, "r²SCAN-D4": 20.5, "LC-ωPBE-D3(BJ)": 20.7, "CCSD(T)": 23.5}, {"member": "phosphate, as HPO₄²⁻", "note": "[In(H₂O)₆]³⁺ + HPO₄²⁻ ⇌ [In(HPO₄)(H₂O)₅]⁺ + H₂O.", "ωB97M-V": 21.2, "PBE0-D3(BJ)": 22.6, "r²SCAN-D4": 23.0, "LC-ωPBE-D3(BJ)": 21.5, "CCSD(T)": 22.6}, {"member": "phthalate, as C₈H₄O₄²⁻", "note": "[In(H₂O)₆]³⁺ + C₈H₄O₄²⁻ ⇌ [In(C₈H₅O₄)(OH)(H₂O)₄]⁺ + H₂O.", "ωB97M-V": 16.5, "PBE0-D3(BJ)": 17.0, "r²SCAN-D4": 17.8, "LC-ωPBE-D3(BJ)": 15.5}, {"member": "pyrophosphate, as H₂P₂O₇²⁻", "note": "[In(H₂O)₆]³⁺ + H₂P₂O₇²⁻ ⇌ [In(H₂P₂O₇)(H₂O)₅]⁺ + H₂O.", "ωB97M-V": 17.3, "PBE0-D3(BJ)": 19.1, "r²SCAN-D4": 18.7, "LC-ωPBE-D3(BJ)": 18.2}, {"member": "salicylate, as C₇H₄O₃²⁻", "note": "[In(H₂O)₆]³⁺ + C₇H₄O₃²⁻ ⇌ [In(C₇H₅O₃)(OH)(H₂O)₄]⁺ + H₂O.", "ωB97M-V": 29.7, "PBE0-D3(BJ)": 30.9, "r²SCAN-D4": 31.2, "LC-ωPBE-D3(BJ)": 29.6}, {"member": "succinate, as C₄H₄O₄²⁻", "note": "[In(H₂O)₆]³⁺ + C₄H₄O₄²⁻ ⇌ [In(C₄H₅O₄)(OH)(H₂O)₄]⁺ + H₂O.", "ωB97M-V": 19.4, "PBE0-D3(BJ)": 20.4, "r²SCAN-D4": 21.6, "LC-ωPBE-D3(BJ)": 18.8}, {"member": "sulfate, as SO₄²⁻", "note": "[In(H₂O)₆]³⁺ + SO₄²⁻ ⇌ [In(SO₄)(H₂O)₅]⁺ + H₂O.", "ωB97M-V": 15.5, "PBE0-D3(BJ)": 16.7, "r²SCAN-D4": 17.2, "LC-ωPBE-D3(BJ)": 15.6, "CCSD(T)": 17.2}, {"member": "sulfite, as SO₃²⁻", "note": "[In(H₂O)₆]³⁺ + SO₃²⁻ ⇌ [In(SO₃)(H₂O)₅]⁺ + H₂O.", "ωB97M-V": 24.5, "PBE0-D3(BJ)": 24.1, "r²SCAN-D4": 25.9, "LC-ωPBE-D3(BJ)": 23.2, "CCSD(T)": 25.5}, {"member": "thioglycolate, as C₂H₂O₂S²⁻", "note": "[In(H₂O)₆]³⁺ + C₂H₂O₂S²⁻ ⇌ [In(C₂H₂O₂S)(H₂O)₄]⁺ + 2 H₂O.", "ωB97M-V": 36.4, "PBE0-D3(BJ)": 38.3, "r²SCAN-D4": 37.7, "LC-ωPBE-D3(BJ)": 37.9, "CCSD(T)": 38.7}, {"member": "thiosulfate, as S₂O₃²⁻", "note": "[In(H₂O)₆]³⁺ + S₂O₃²⁻ ⇌ [In(S₂O₃)(H₂O)₅]⁺ + H₂O. Its record lists a doubt.", "ωB97M-V": 17.9, "PBE0-D3(BJ)": 20.8, "r²SCAN-D4": 20.7, "LC-ωPBE-D3(BJ)": 18.8, "CCSD(T)": 19.8}], "agreement": {"margin": 0.5, "all methods": {"on_each_member's_sign": {"agree": 22, "disagree": 0}, "on_each_pair's_order": {"agree": 197, "disagree": 11, "too_close_to_tell": 23}}, "PBE0-D3(BJ) against ωB97M-V": {"on_each_member's_sign": {"agree": 22, "disagree": 0}, "on_each_pair's_order": {"agree": 211, "disagree": 2, "too_close_to_tell": 18}, "mean_difference": 0.905, "mean_absolute_difference_as_percent_of_the_mean_size": 4.1, "mean_absolute_difference_in_changes_between_members_as_percent_of_their_mean_size": 12.6}, "r²SCAN-D4 against ωB97M-V": {"on_each_member's_sign": {"agree": 22, "disagree": 0}, "on_each_pair's_order": {"agree": 209, "disagree": 4, "too_close_to_tell": 18}, "mean_difference": 1.01, "mean_absolute_difference_as_percent_of_the_mean_size": 4.5, "mean_absolute_difference_in_changes_between_members_as_percent_of_their_mean_size": 11.8}, "LC-ωPBE-D3(BJ) against ωB97M-V": {"on_each_member's_sign": {"agree": 22, "disagree": 0}, "on_each_pair's_order": {"agree": 212, "disagree": 2, "too_close_to_tell": 17}, "mean_difference": 0.405, "mean_absolute_difference_as_percent_of_the_mean_size": 3.4, "mean_absolute_difference_in_changes_between_members_as_percent_of_their_mean_size": 13.2}, "CCSD(T) against ωB97M-V": {"on_each_member's_sign": {"agree": 15, "disagree": 0}, "on_each_pair's_order": {"agree": 99, "disagree": 2, "too_close_to_tell": 4}, "mean_difference": 2.11, "mean_absolute_difference_as_percent_of_the_mean_size": 8.3, "mean_absolute_difference_in_changes_between_members_as_percent_of_their_mean_size": 9.0}}}, {"quantity": "the product's shortest bond from the centre to that ligand, in Å", "methods_and_checks": ["B3LYP-D4 in C-PCM water, with no outer waters. Each species' form was chosen by ωB97M-V, allowing for outer waters, and so needn't be its lowest without them, or in another method."], "members": [{"member": "1-hydroxyethane-1,1-diphosphonate, as C₂H₆O₇P₂²⁻", "note": "In [In(C₂H₆O₇P₂)(H₂O)₄]⁺.", "B3LYP-D4": 2.158}, {"member": "L-aspartate, as C₄H₅NO₄²⁻", "note": "In [In(C₄H₅NO₄)(H₂O)₃]⁺.", "B3LYP-D4": 2.149}, {"member": "L-cysteinate, as C₃H₅NO₂S²⁻", "note": "In [In(C₃H₅NO₂S)(H₂O)₄]⁺.", "B3LYP-D4": 2.283}, {"member": "L-glutamate, as C₅H₇NO₄²⁻", "note": "In [In(C₅H₇NO₄)(H₂O)₃]⁺.", "B3LYP-D4": 2.133}, {"member": "L-malate, as C₄H₄O₅²⁻", "note": "In [In(C₄H₄O₅)(H₂O)₃]⁺.", "B3LYP-D4": 2.128}, {"member": "L-tartrate, as C₄H₄O₆²⁻", "note": "In [In(C₄H₄O₆)(H₂O)₄]⁺.", "B3LYP-D4": 2.102}, {"member": "carbonate, as CO₃²⁻", "note": "In [In(HCO₃)(OH)(H₂O)₄]⁺.", "B3LYP-D4": 2.159}, {"member": "catecholate, as C₆H₄O₂²⁻", "note": "In [In(C₆H₄O₂)(H₂O)₄]⁺.", "B3LYP-D4": 2.106}, {"member": "dipicolinate, as C₇H₃NO₄²⁻", "note": "In [In(C₇H₃NO₄)(H₂O)₄]⁺.", "B3LYP-D4": 2.243}, {"member": "iminodiacetate, as C₄H₅NO₄²⁻", "note": "In [In(C₄H₅NO₄)(H₂O)₄]⁺.", "B3LYP-D4": 2.186}, {"member": "maleate, as C₄H₂O₄²⁻", "note": "In [In(C₄H₃O₄)(OH)(H₂O)₄]⁺.", "B3LYP-D4": 2.165}, {"member": "malonate, as C₃H₂O₄²⁻", "note": "In [In(C₃H₂O₄)(H₂O)₄]⁺.", "B3LYP-D4": 2.12}, {"member": "oxalate, as C₂O₄²⁻", "note": "In [In(C₂O₄)(H₂O)₄]⁺.", "B3LYP-D4": 2.144}, {"member": "phosphate, as HPO₄²⁻", "note": "In [In(HPO₄)(H₂O)₅]⁺.", "B3LYP-D4": 2.101}, {"member": "phthalate, as C₈H₄O₄²⁻", "note": "In [In(C₈H₅O₄)(OH)(H₂O)₄]⁺.", "B3LYP-D4": 2.163}, {"member": "pyrophosphate, as H₂P₂O₇²⁻", "note": "In [In(H₂P₂O₇)(H₂O)₅]⁺.", "B3LYP-D4": 2.097}, {"member": "salicylate, as C₇H₄O₃²⁻", "note": "In [In(C₇H₅O₃)(OH)(H₂O)₄]⁺.", "B3LYP-D4": 2.145}, {"member": "succinate, as C₄H₄O₄²⁻", "note": "In [In(C₄H₅O₄)(OH)(H₂O)₄]⁺.", "B3LYP-D4": 2.169}, {"member": "sulfate, as SO₄²⁻", "note": "In [In(SO₄)(H₂O)₅]⁺.", "B3LYP-D4": 2.134}, {"member": "sulfite, as SO₃²⁻", "note": "In [In(SO₃)(H₂O)₅]⁺.", "B3LYP-D4": 2.249}, {"member": "thioglycolate, as C₂H₂O₂S²⁻", "note": "In [In(C₂H₂O₂S)(H₂O)₄]⁺.", "B3LYP-D4": 2.175}, {"member": "thiosulfate, as S₂O₃²⁻", "note": "In [In(S₂O₃)(H₂O)₅]⁺.", "B3LYP-D4": 2.487}]}]}